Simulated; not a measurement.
{"formula": "Ca2NiPtSn4", "space_group": "Amm2", "property": "orbital make-up of the electronic states", "method": {"name": "r²SCAN, with Löwdin's projections of the states", "program": "our DFT code", "known_error": "In our tests on 61 crystals, our DFT code and VASP agreed within 0.05 eV on a centre and 1 point on a share nine times in ten, but another choice of orbitals often changes a share by 10 to 60% of itself, and typically moves a centre by 0.1 eV, or by 0.3 for an early metal's d and 0.7 for a metal's p."}, "notes": ["Our DFT code projects the states on free atoms' orbitals, made orthogonal by Löwdin's method, and our own script averages over energy, so counts and shares are approximate.", "A shell's centre is the mean energy of the middle 80% of its filled states, over all its element's atoms, and its marks are the means around their 10% and 90% points. Its count includes its share of the bonds, so a formally empty shell has one too.", "Energies are from the Fermi level, and states are counted down to −12 eV, or −17 for Sn 5s and Sn 5p. A shell may have gaps between its marks, so its centre is a mean and needn't be a level. Weight in a distant band can pull a mark far out, and the centre too.", "Densities of states are of both spins, and are converged to about 5%, except beside narrow peaks and in dips. Those at the Fermi level are averaged over about 0.1 eV, so beside a steep edge they take in its tail.", "The rest of the states lies in shells that aren't named, such as most elements' outer s, or in no orbital, as between the atoms. Most metals' empty p shells aren't projected on, so their neighbours' counts and shares take in part of that weight.", "The empty d shell of Ca is projected on for the shares, and not for the counts.", "The d shell of Ca is wide enough to take in part of the neighbours' states, so its weight at the Fermi level can be too high.", "These states are calculated without spin–orbit coupling, which would split Pt 5d and Sn 5p."], "values": {"filled_shells": {"Ni 3d": {"electrons_per_atom": 9.0, "centre_eV": -1.96, "lower_mark_eV": -2.9, "upper_mark_eV": -1.1}, "Pt 5d": {"electrons_per_atom": 9.1, "centre_eV": -3.87, "lower_mark_eV": -5.4, "upper_mark_eV": -2.2}, "Sn 5s": {"electrons_per_atom": 1.6, "centre_eV": -7.62, "lower_mark_eV": -10.1, "upper_mark_eV": -2.4}, "Sn 5p": {"electrons_per_atom": 3.0, "centre_eV": -3.28, "lower_mark_eV": -7.0, "upper_mark_eV": -0.8}}, "states_at_the_fermi_level_per_eV_per_atom": 0.32, "mean_states_per_eV_per_atom_in_ranges_from_the_fermi_level": {"−1.5 to 0 eV": 0.48, "−0.3 to 0 eV": 0.32, "0 to 0.3 eV": 0.33, "0 to 1.5 eV": 0.42}, "shares_at_the_fermi_level_percent": {"Sn 5p": 42, "Ca 3d": 18, "Ni 3d": 15, "Sn 5s": 11, "Pt 5d": 7, "the rest": 8}, "states_at_the_fermi_level_per_eV_per_atom_of_its_element": {"Ca 3d": 0.23, "Ni 3d": 0.39, "Pt 5d": 0.17, "Sn 5s": 0.07, "Sn 5p": 0.27}}, "structure": {"cell": {"a": 7.455, "b": 4.301, "c": 11.209}, "sites": [["Ca", "2a", 0, 0, 0], ["Ca", "2b", 0.5, 0, 0.1295], ["Ni", "2a", 0, 0, 0.27], ["Pt", "2b", 0.5, 0, 0.8566], ["Sn", "4c", 0.1977, 0, 0.7074], ["Sn", "4c", 0.287, 0, 0.414]], "relaxed_in": "r²SCAN", "starting_structure": "a calculated one from the Open Quantum Materials Database"}, "ground_state": {"method": "r²SCAN", "program": "our DFT code", "energy_above_hull_meV_per_atom": 19, "magnetic_order": "none"}, "notes_on_the_results": {"notes": ["Within 1.5 eV of the Fermi level the density of states, per eV and atom and averaged over about 0.1 eV, is highest (0.92) at the lower end of that range. Within 1.5 eV of the Fermi level it is lowest (0.28) at +0.55 eV."]}, "run_times": {"this_property": ["Our DFT code, r²SCAN single point with density of states, 2 runs (8 atoms, 405 k-points, 2,304-point k-mesh for the density of states): 50 to 59 s each on 16 vCPUs.", "Of these, the runs added for the analysis of the shells (methods run: r²SCAN) used 13 vCPU-minutes.", "Of these, the runs added for the analysis of the Fermi level (methods run: r²SCAN) used 16 vCPU-minutes.", "A calculation may also rest on runs that weren't added for it."]}}